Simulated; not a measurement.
{"formula": "SrAg2SiS4", "space_group": "I222", "property": "point defect", "of": {"defect": "Cd on Ag's site"}, "method": {"name": "r²SCAN supercell at one k-point, searched from several starting structures in PBEsol, corrected for its size, and set against HSE06's band edges", "program": "VASP 6.6.1, with our DFT code for the band edges and the permittivity, and pydefect 0.10.1 for the correction"}, "notes": ["Charges from +1 to −1 were calculated, in a supercell of 48 atoms whose images lie 10.2 Å apart. There, at one mean-value k-point, away from Γ, VASP relaxed twelve defect structures with PBEsol, and then, with r²SCAN, the best at each charge that the defect held. A relaxation stops, often at its first step in the second functional, once it is predicted to gain under 4 meV more in the first or 8 meV in the second, and that gain is counted. One that runs out of steps may have up to 50 meV left. The size correction (after Kumagai and Oba) uses a static permittivity of 10.4 to 14.7 by axis.", "Only the nearest neighbours are listed, so longer bonds may be left out.", "The remaining notes are on the crystal's structure and ground state.", "r²SCAN puts Cu's and Ag's filled d levels too high, so such a compound's gap is typically 0.6 to 1.1 eV too narrow, and can close."], "caution": "Some of these results are doubtful; see the notes after them.", "structure": {"cell": {"a": 6.747, "b": 6.841, "c": 7.626}, "sites": [["Ag", "4i", 0, 0, 0.2966], ["Sr", "2b", 0.5, 0, 0], ["Si", "2d", 0, 0.5, 0], ["S", "8k", 0.1827, 0.3164, 0.8422]], "relaxed_in": "r²SCAN", "starting_structure": "a calculated one, made by putting other elements into a structure from the Materials Project or the Crystallography Open Database and relaxing it with the learned potential PET-OMat"}, "values": {"host_band_gap_eV": 1.71, "stable_charges": null, "transition_levels": [{"charges": "+1/0", "above_valence_band_eV": null, "below_conduction_band_eV": null}, {"charges": "0/-1", "above_valence_band_eV": null, "below_conduction_band_eV": null}], "formation_energy_with_fermi_level_at_valence_band_top_eV": {"+1": 0.6, "0": null, "-1": 2.84}, "formation_energy_with_fermi_level_in_mid_gap_eV": null, "growth_for_these_energies": {"favours_the_defect": "most", "chemical_potentials_from_elements_at_0_K_eV": {"Cd": -1.11, "Ag": 0.0}, "in_equilibrium_with": ["elemental Ag", "solid SrCdSiS₄ from our own calculations"]}, "unpaired_electrons": {"+1": 0, "0": 1, "-1": 0}}, "ground_state": {"method": "r²SCAN", "program": "our DFT code", "energy_above_hull_meV_per_atom": 0, "magnetic_order": "none"}, "notes_on_the_results": {"notes": ["Aligned by the mean electrostatic potential, HSE06's valence-band top lies 0.43 eV below r²SCAN's, and its conduction-band bottom 0.15 eV above r²SCAN's, whose gap is 1.13 eV with the supercell's settings. Unless it is said below, a deep level stays put while those edges move, so its depth changes by that edge's shift.", "The charges' crossing (+1/−1) lies 1.12 eV above the valence-band top.", "At a charge of +1, it has 4 S at 2.52 to 2.64 Å, where Ag had 4 S at 2.51 to 2.71 Å. At a charge of −1, it has 1 Ag at 2.72 Å, 4 S at 2.76 to 2.83 Å and 2 Sr at 3.40 to 3.43 Å, where Ag had 4 S at 2.51 to 2.71 Å, and lies 1.2 Å off the site. At a charge of 0 the defect has the localised electron. 29% of its orbital is on one Cd, with 18% on one Ag and 30% in all on four S nearby. The Cd's 4 bonds to S, of 2.52 to 2.64 Å, lengthen by between 0.13 and 0.16 Å. The Cd moves 0.44 Å relative to those neighbours. Of the atoms that hold it, one Ag and one Cd close from 3.29 to 2.76 Å.", "The following capture's numbers are only for information, and aren't settled, since the energy of one of its two charges isn't. At a charge of 0 the defect can capture a hole from the valence-band top, which frees 0.96 eV. The atoms then move, by 5.7 amu^½ Å in mass-weighted distance, and give 0.63 eV to phonons, so the emission peaks at 0.33 eV. Of that relaxation, 0.17 eV is the correction for the cell's size, mostly for the ions' polarisation beyond it. The motion and its forces are only those within the cell. By the forces that set off that motion, the phonons' mean energy is 26 meV, and so the Huang–Rhys factor is 24. That makes the band 0.30 eV wide at half its height in the cold, and 0.44 eV at 300 K. The two states' parabolas cross 0.04 eV up, which is the classical barrier to capture without light. Any error in HSE06's gap passes into these energies.", "At a charge of 0 the electron is loosely trapped. In our tests such ones came out up to 1.1 eV deeper than in HSE06, so that charge's energy and levels aren't settled. That charge may be the lowest in mid-gap, so the energy there isn't settled.", "These numbers aren't settled, and are only for information. The charges that came out stable are +1, 0 and −1. With the Fermi level at the valence-band top, the formation energy came out at 1.56 eV at a charge of 0. A localised carrier's energy is from an orbital of the distorted cell without it, and moves with its band edge from r²SCAN to HSE06. Counted from the valence-band top, the runs put the level (+1/0) at 0.96 eV and the level (0/−1) at 1.28 eV. In mid-gap the formation energy came out at 1.45 eV."], "on_the_method": {"known_error": "Twenty donors' levels were 0.15 eV from measured ones on average, but the seven deeper than 0.1 eV were 0.4 off and the worst 1.4; formation energies were 0.5 eV off for Schottky and Frenkel pairs, nearly all in halides, and a like calculation of neutral oxygen vacancies was 0.8 eV off."}}, "run_times": {"this_property": ["Our DFT code, r²SCAN single point (8 atoms, 4×4×4 k-mesh): 5 s on 4 vCPUs (AMD EPYC).", "Our DFT code, HSE06 single point (8 atoms, 96 k-points): 4.3 min on 16 vCPUs (AMD EPYC).", "Our DFT code, r²SCAN single point with band energies (8 atoms, 108 k-points, bands at 4 k-points): 11 s on 4 vCPUs (AMD EPYC).", "Our DFT code, r²SCAN DFPT Γ-point phonons, permittivity and Born charges with their ground state (8 atoms, 96 k-points, further k-points of its own for the field's response): 96 s on 4 vCPUs (Intel Xeon Platinum 8488C).", "pydefect, finite-size charge corrections, 15 runs: 2 to 3 s each on 4 vCPUs (AMD EPYC), summing to 37 s.", "Its runs, timed or not, include those on the perfect crystal, and any on an element, but not those behind its hull of competing phases."]}}